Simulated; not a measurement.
{"material": "amorphous SiO₂/largely crystalline HfO₂ with an oxide layer of 50% Hg and 50% Mo", "family": "dipole layers between amorphous silica and largely crystalline hafnia", "design": {"dopant": "Mo", "codopant": "Hg", "share": 50}, "added_cations_1e14_per_cm2": {"Hg": 3.63, "Mo": 3.63}, "method": "Learned potentials made this structure. NEP89 quenched the two films, and PET-MAD relaxed them, and then, with every mass set to 25 u, melted the middle of the stack at 5000 K, held it at 3200 K for 4.5 ps, cooled it to 1400 K in 9 ps and then to 100 K, and relaxed it. r²SCAN at 500 eV (PAW, Γ point, dipole correction) then relaxed it for up to 12 steps, towards 0.12 eV/Å. Atoms tagged 0 stayed where the potentials put them, and those tagged 2 moved as one body. The undoped stacks' and crystalline oxides' values were calculated beforehand in the DFT code, with the same PAW files. A threshold shift is the vacuum step of a blank, which is the same stack with a layer of HfO₂, less this stack's.", "check_against_measurements": "This method missed its check: for six elements, differences between mean shifts were 0.32 V off, where 0.25 was allowed and predicting no change gives 0.44. That supports a large change's direction, and not its size. The other quantities are unchecked. No measured shift was compared for Hg. No measured shift was compared for Mo.", "limits": "There is no silicon channel, gate metal or fixed charge, and the layer was put at the interface by hand. The potentials have no explicit long-range electrostatics. PET-MAD's energies favour large dipoles more than r²SCAN's do, so it probably exaggerates differences between layers. The slab's free faces can set its gap. The melt's height is fixed by an assumed volume for each oxide, which the added thickness mostly repeats.", "note": "This is one small glass. Its step scatters from glass to glass by 0.6 to 1.2 V, depending on the layer, so only the mean of many is a prediction. A state's shares are as the DFT code divides it among the atoms, and another division would give other shares.", "zero_of_the_shifts": "The blank only adds HfO₂ to HfO₂, which should shift nothing, yet its vacuum step lies 0.26 ± 0.05 V from that of the stack with no layer, for an unknown cause. So the zero of these shifts is unsure by about that much, and those from the blank were mostly more negative than the measured ones.", "threshold_shift_of_all_cells_V": {"mean": -0.669, "standard_error": 0.073, "cells": 98, "mean_from_the_stack_with_no_layer": -0.416}, "r2SCAN": {"vacuum_step_hafnia_less_silica_eV": -2.016, "slab_gap_eV": 2.049, "highest_filled_state_shares": {"Si": 0.04, "O": 0.95, "Hf": 0.0, "Hg": 0.0, "Mo": 0.0}, "lowest_empty_state_shares": {"Si": 0.0, "O": 0.4, "Hf": 0.02, "Hg": 0.06, "Mo": 0.52}, "threshold_shift_V": 0.103, "largest_force_left_eV_per_angstrom": 0.107, "dopants": {"Hg": {"effective_coordination_number": 2.83, "oxygen_bond_angstrom": 2.116, "share_of_its_oxygens_on_Si": 0.1, "share_of_its_oxygens_on_Hf": 0.3}, "Mo": {"effective_coordination_number": 4.02, "oxygen_bond_angstrom": 1.787, "share_of_its_oxygens_on_Si": 0.06, "share_of_its_oxygens_on_Hf": 0.38}}, "Si_O_Si_bridges": 48, "oxygens_on_one_Si": 1, "O_O_bonds": 0}, "structure_from_the_learned_potentials": {"cell_angstrom": [10.5, 10.5, 30.0], "elements": "Si Si O O O O Si Si O Si Si Si O O Si O O O O O Si Si Si O Si Si O O Si Si O Si O O O O O Si Si O O O O O O O O O O O Si O Si O O O Si O O O Si O O O O O O O O Si Si O O O O O O O O Hf Hf O Hf Hf O O Hf O O Hf Hf O O O Hf O O O O O O O Hf O O Hf Hf Hf Hf O O Hf Hf O O O Hf Hf O O O O O O Hf O O Hf Hf O O O O Hf O O Hf O O O Hf O Hf O O Hg O O Mo O O O Mo O Hg O O O O Hg O Hg O O O O Mo Mo", "tags": "010100010111011111010101011000001110111100011011101101011010000110011010122222112222222112211212121211111112222112212221112122121212211111221111111111111111111111111111", "positions_angstrom": [[0.085, 1.847, 6.3], [1.048, 8.141, 9.326], [5.733, 1.923, 8.962], [3.509, 8.7, 14.9], [9.48, 2.924, 5.669], [9.494, 8.159, 6.24], [8.336, 3.964, 6.296], [1.272, 8.763, 12.291], [6.788, 7.422, 6.01], [2.895, 2.815, 11.309], [6.903, 1.838, 10.056], [3.786, 10.424, 12.438], [6.843, 3.628, 5.721], [3.47, 6.465, 11.557], [4.594, 7.56, 11.242], [3.534, 1.35, 11.698], [5.957, 7.034, 11.974], [10.237, 9.22, 12.708], [8.656, 5.58, 6.191], [8.331, 7.368, 13.012], [0.212, 9.227, 6.591], [0.143, 3.701, 11.327], [4.4, 2.756, 8.567], [3.111, 4.097, 12.243], [8.275, 7.118, 6.672], [8.754, 7.288, 9.778], [1.402, 8.957, 10.674], [4.267, 8.167, 5.228], [3.259, 9.254, 5.979], [3.869, 7.798, 8.347], [1.657, 8.867, 5.868], [5.261, 3.991, 5.982], [9.397, 3.289, 12.325], [8.085, 6.111, 10.682], [0.847, 5.086, 11.782], [4.216, 2.88, 5.357], [4.277, 9.091, 11.668], [6.615, 0.624, 12.729], [7.38, 6.298, 12.141], [3.562, 3.192, 9.856], [1.594, 2.156, 5.751], [10.28, 0.24, 6.104], [2.362, 7.375, 8.775], [4.825, 7.743, 9.644], [2.287, 9.908, 12.978], [8.092, 7.309, 8.292], [8.37, 1.567, 9.402], [1.28, 2.541, 11.238], [7.069, 3.221, 10.908], [3.715, 9.208, 7.549], [7.773, 3.367, 12.373], [8.524, 8.638, 10.713], [5.203, 6.975, 5.908], [7.34, 4.863, 12.903], [8.313, 3.641, 7.876], [7.713, 9.943, 13.002], [8.711, 8.856, 12.33], [0.012, 2.103, 7.901], [10.35, 7.076, 9.599], [4.516, 6.73, 7.347], [3.172, 1.799, 6.028], [5.078, 5.465, 5.282], [3.427, 1.845, 7.639], [2.501, 5.502, 14.132], [9.959, 3.748, 9.855], [3.462, 0.288, 5.471], [4.916, 3.97, 7.594], [5.138, 0.28, 13.352], [6.511, 0.673, 11.106], [9.313, 2.744, 8.77], [2.294, 5.667, 12.43], [0.502, 9.185, 8.209], [10.192, 5.076, 14.899], [4.291, 4.252, 22.959], [1.814, 2.497, 24.716], [4.623, 6.002, 24.77], [9.873, 2.494, 24.771], [1.814, 5.999, 24.717], [3.157, 0.809, 19.193], [9.414, 5.825, 19.244], [3.18, 9.499, 23.243], [7.063, 9.5, 24.715], [5.768, 7.748, 24.345], [0.517, 4.244, 24.346], [4.291, 0.75, 22.96], [1.763, 7.749, 22.758], [0.516, 7.745, 24.345], [2.694, 7.593, 19.17], [8.165, 2.482, 21.144], [0.519, 0.745, 24.346], [8.431, 9.498, 23.243], [9.019, 9.708, 17.263], [5.578, 6.025, 20.982], [9.543, 0.746, 22.958], [4.102, 2.631, 19.424], [7.013, 7.745, 22.758], [5.173, 7.63, 19.168], [1.814, 9.497, 24.716], [0.389, 9.547, 20.838], [7.065, 6.0, 24.718], [8.02, 4.112, 19.174], [2.888, 9.452, 21.013], [6.707, 4.276, 20.672], [5.319, 4.308, 19.213], [7.944, 0.814, 19.108], [1.352, 7.709, 20.648], [1.469, 4.222, 20.649], [3.18, 6.001, 23.244], [5.766, 0.748, 24.346], [4.622, 9.498, 24.77], [7.061, 2.497, 24.715], [3.91, 9.291, 19.168], [9.41, 9.586, 19.378], [9.874, 5.996, 24.768], [1.763, 4.248, 22.76], [0.651, 8.406, 15.55], [8.43, 2.495, 23.244], [8.43, 5.996, 23.243], [4.62, 2.501, 24.772], [8.131, 9.489, 21.084], [2.914, 2.517, 21.121], [10.253, 7.739, 19.187], [9.541, 4.244, 22.96], [0.401, 2.453, 20.913], [3.18, 2.5, 23.243], [7.013, 0.747, 22.759], [0.058, 4.155, 19.063], [5.765, 4.249, 24.347], [9.41, 2.487, 19.483], [7.011, 4.25, 22.76], [8.087, 6.156, 20.826], [1.763, 0.75, 22.758], [9.542, 7.747, 22.956], [6.614, 7.811, 20.612], [7.603, 8.383, 18.819], [2.862, 5.929, 21.129], [6.776, 0.75, 20.731], [1.506, 7.26, 12.755], [4.292, 7.75, 22.957], [9.873, 9.496, 24.77], [1.587, 0.74, 20.608], [0.34, 5.93, 20.834], [4.086, 5.942, 19.472], [5.539, 9.696, 20.523], [8.688, 6.093, 17.336], [4.081, 7.098, 15.968], [1.638, 3.28, 15.966], [5.534, 9.68, 17.704], [7.074, 2.091, 17.011], [8.932, 2.433, 17.314], [2.589, 9.442, 17.391], [0.118, 0.787, 19.043], [2.047, 9.422, 15.715], [1.554, 0.601, 15.35], [0.038, 1.574, 16.332], [7.09, 8.132, 15.901], [6.659, 3.325, 15.937], [1.609, 5.959, 16.836], [2.82, 4.187, 19.134], [6.698, 5.7, 17.189], [4.64, 5.666, 17.226], [9.28, 7.046, 15.364], [5.651, 1.941, 18.082], [7.098, 0.551, 16.115], [5.601, 2.396, 20.8], [7.203, 2.082, 13.235], [1.364, 4.934, 15.474], [7.218, 9.301, 17.173]]}, "structure_after_r2SCAN": {"cell_angstrom": [10.5, 10.5, 30.0], "elements": "Si Si O O O O Si Si O Si Si Si O O Si O O O O O Si Si Si O Si Si O O Si Si O Si O O O O O Si Si O O O O O O O O O O O Si O Si O O O Si O O O Si O O O O O O O O Si Si O O O O O O O O Hf Hf O Hf Hf O O Hf O O Hf Hf O O O Hf O O O O O O O Hf O O Hf Hf Hf Hf O O Hf Hf O O O Hf Hf O O O O O O Hf O O Hf Hf O O O O Hf O O Hf O O O Hf O Hf O O Hg O O Mo O O O Mo O Hg O O O O Hg O Hg O O O O Mo Mo", "tags": "010100010111011111010101011000001110111100011011101101011010000110011010122222112222222112211212121211111112222112212221112122121212211111221111111111111111111111111111", "positions_angstrom": [[0.085, 1.847, 6.3], [1.054, 8.149, 9.323], [5.733, 1.923, 8.962], [3.665, 8.727, 14.793], [9.48, 2.924, 5.669], [9.494, 8.159, 6.24], [8.336, 3.964, 6.296], [1.277, 8.751, 12.28], [6.788, 7.422, 6.01], [2.886, 2.802, 11.305], [6.906, 1.842, 10.047], [3.793, 10.414, 12.437], [6.843, 3.628, 5.721], [3.478, 6.449, 11.511], [4.597, 7.555, 11.224], [3.512, 1.337, 11.716], [5.956, 7.039, 11.965], [10.239, 9.194, 12.7], [8.656, 5.58, 6.191], [8.321, 7.384, 12.985], [0.212, 9.227, 6.591], [0.139, 3.701, 11.325], [4.4, 2.756, 8.567], [3.099, 4.088, 12.236], [8.275, 7.118, 6.672], [8.759, 7.294, 9.768], [1.417, 8.97, 10.672], [4.267, 8.167, 5.228], [3.259, 9.254, 5.979], [3.869, 7.798, 8.347], [1.657, 8.867, 5.868], [5.261, 3.991, 5.982], [9.394, 3.304, 12.326], [8.092, 6.116, 10.673], [0.85, 5.078, 11.793], [4.216, 2.88, 5.357], [4.267, 9.077, 11.674], [6.626, 0.632, 12.714], [7.38, 6.305, 12.121], [3.564, 3.18, 9.864], [1.594, 2.156, 5.751], [10.28, 0.24, 6.104], [2.362, 7.375, 8.775], [4.832, 7.761, 9.636], [2.292, 9.888, 13.008], [8.092, 7.309, 8.292], [8.376, 1.568, 9.408], [1.27, 2.535, 11.244], [7.066, 3.226, 10.899], [3.715, 9.208, 7.549], [7.769, 3.378, 12.36], [8.514, 8.652, 10.69], [5.203, 6.975, 5.908], [7.334, 4.873, 12.884], [8.313, 3.641, 7.876], [7.735, 9.961, 12.988], [8.709, 8.861, 12.301], [0.012, 2.103, 7.901], [10.359, 7.087, 9.62], [4.516, 6.73, 7.347], [3.172, 1.799, 6.028], [5.078, 5.465, 5.282], [3.427, 1.845, 7.639], [2.59, 5.53, 14.106], [9.958, 3.751, 9.856], [3.462, 0.288, 5.471], [4.916, 3.97, 7.594], [5.15, 0.282, 13.338], [6.512, 0.677, 11.097], [9.313, 2.744, 8.77], [2.314, 5.661, 12.405], [0.502, 9.185, 8.209], [10.288, 5.246, 14.902], [4.376, 4.33, 22.876], [1.899, 2.575, 24.634], [4.708, 6.08, 24.688], [9.958, 2.573, 24.688], [1.899, 6.077, 24.635], [3.266, 0.882, 19.105], [9.513, 5.906, 19.182], [3.265, 9.577, 23.161], [7.148, 9.578, 24.632], [5.853, 7.826, 24.262], [0.602, 4.322, 24.264], [4.376, 0.828, 22.877], [1.848, 7.828, 22.675], [0.601, 7.824, 24.262], [2.795, 7.687, 19.088], [8.26, 2.551, 21.065], [0.604, 0.823, 24.264], [8.516, 9.576, 23.161], [9.144, 9.794, 17.193], [5.68, 6.109, 20.885], [9.628, 0.824, 22.876], [4.208, 2.706, 19.326], [7.098, 7.823, 22.675], [5.277, 7.718, 19.082], [1.899, 9.575, 24.634], [0.485, 9.634, 20.763], [7.15, 6.079, 24.635], [8.114, 4.173, 19.092], [2.983, 9.532, 20.93], [6.803, 4.347, 20.59], [5.414, 4.383, 19.145], [8.05, 0.897, 19.023], [1.454, 7.794, 20.566], [1.572, 4.302, 20.563], [3.264, 6.079, 23.161], [5.851, 0.826, 24.263], [4.707, 9.576, 24.688], [7.146, 2.575, 24.633], [4.016, 9.372, 19.074], [9.519, 9.656, 19.297], [9.959, 6.074, 24.686], [1.848, 4.326, 22.678], [0.791, 8.526, 15.474], [8.515, 2.573, 23.162], [8.515, 6.074, 23.161], [4.705, 2.58, 24.689], [8.231, 9.578, 21.008], [3.016, 2.599, 21.029], [10.368, 7.817, 19.112], [9.626, 4.322, 22.877], [0.499, 2.527, 20.839], [3.265, 2.578, 23.161], [7.098, 0.826, 22.677], [0.156, 4.236, 18.998], [5.85, 4.328, 24.264], [9.519, 2.563, 19.411], [7.096, 4.328, 22.678], [8.185, 6.224, 20.751], [1.848, 0.828, 22.676], [9.626, 7.825, 22.874], [6.713, 7.9, 20.522], [7.717, 8.475, 18.742], [2.96, 6.012, 21.041], [6.878, 0.824, 20.648], [1.528, 7.253, 12.739], [4.377, 7.828, 22.874], [9.958, 9.574, 24.688], [1.692, 0.821, 20.521], [0.44, 6.011, 20.76], [4.189, 6.024, 19.386], [5.638, 9.776, 20.447], [8.794, 6.17, 17.289], [4.215, 7.149, 15.893], [1.679, 3.401, 16.02], [5.666, 9.745, 17.627], [7.225, 2.179, 16.936], [9.08, 2.489, 17.248], [2.766, 9.517, 17.262], [0.24, 0.866, 18.96], [2.211, 9.51, 15.587], [1.748, 0.715, 15.286], [0.195, 1.589, 16.302], [7.231, 8.207, 15.816], [6.839, 3.399, 15.838], [1.774, 6.099, 16.799], [2.921, 4.265, 19.05], [6.815, 5.793, 17.15], [4.77, 5.728, 17.152], [9.372, 7.188, 15.302], [5.781, 2.046, 17.987], [7.225, 0.636, 16.024], [5.694, 2.459, 20.705], [7.203, 2.091, 13.221], [1.456, 5.043, 15.475], [7.34, 9.402, 17.071]]}, "run_times": ["melt and quench of 2 cells with the learned potential PET-MAD, 64 runs (168 atoms): 3,523 to 6,731 s each on 4 vCPUs (AMD EPYC, Intel Xeon).", "r²SCAN relaxation, 121 runs (168 atoms): 166 to 1,417 s each on 16 vCPUs (AMD EPYC, Intel Xeon).", "HSE06 single point, 3 runs (168 atoms): 482 to 1,076 s each on 16 vCPUs (AMD EPYC, Intel Xeon)."]}